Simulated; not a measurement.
{"formula": "Cs4HSeBr", "space_group": "I4mm", "property": "band gap", "method": {"name": "HSE06, without phonons or spin–orbit coupling, but for the values that name the coupling", "program": "dft", "known_error": "In our tests on 150 semiconductors to which it gave 1 to 4 eV, HSE06 missed the measured gap by 0.3 eV on average, and was up to about 1 eV too narrow in ionic ones."}, "notes": ["Coordinates of k are in the reciprocal axes of the conventional cell."], "values": {"band_gap_eV": 2.92, "gap_type": "indirect", "valence_top_at": "zone-boundary point k = (0.5, 0.5, 0)", "conduction_bottom_at": "Γ", "least_direct_gap_eV": 2.99, "least_direct_gap_at": "Γ", "band_gap_with_spin_orbit_eV": 2.9}, "structure": {"cell": {"a": 5.455, "c": 18.998}, "sites": [["Cs", "2a", 0, 0, 0], ["Cs", "2a", 0, 0, 0.3551], ["Cs", "4b", 0, 0.5, 0.1629], ["H", "2a", 0, 0, 0.201], ["Se", "2a", 0, 0, 0.539], ["Br", "2a", 0, 0, 0.8096]], "relaxed_in": "r²SCAN+rVV10", "starting_structure": "a calculated one from the Alexandria database"}, "ground_state": {"method": "r²SCAN+rVV10", "program": "dft", "energy_above_hull_meV_per_atom": 41, "band_gap_eV": 2.34, "magnetic_order": "none"}, "notes_on_the_results": {"notes": ["The gap with spin–orbit coupling is HSE06's, less the 0.02 eV that the coupling takes from the gap in r²SCAN on this structure."]}, "run_times": {"this_property": ["HSE06 single point with band energies (7 atoms, 75 k-points, bands at 4 k-points): 28 s on 16 vCPUs (Intel Xeon).", "r²SCAN single point, 2 runs (7 atoms): 8 s (36 k-points) and 10 s (147 k-points) on 4 vCPUs (Intel Xeon).", "r²SCAN single point with band energies, 3 runs (7 atoms, 36 k-points): from 9 s (bands at 10 k-points) to 32 s (bands at 50 k-points) on 4 vCPUs (Intel Xeon), summing to 53 s.", "r²SCAN+SOC single point with band energies (7 atoms, 36 k-points, with a search for the band edges over many further k-points): 18 s on 16 vCPUs (Intel Xeon).", "Together these used 17 vCPU-minutes.", "Of these, the runs added for a study of the band edges with spin–orbit coupling (methods run: r²SCAN, r²SCAN+SOC) used 9.5 vCPU-minutes.", "A calculation may also rest on runs that weren't added for it."]}}